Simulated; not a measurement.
{"material": "amorphous Ti₇₃Al₂₇ oxide", "nominal_atomic_percent": {"Al": 9.42, "O": 65.1, "Ti": 25.48}, "how_its_cells_were_made": "The learned potential PET-MAD-S 1.6 cooled 6 melts of about 102 atoms (starting temperature 3000 to 3300 K) at 67 to 74 K/ps, with its pressure corrected to DFT's, to 45% of their starting temperature, and then to 300 K in a few ps. VASP, in r²SCAN+rVV10 without spin, then relaxed each glass's atoms and volume at 0 K. Springs kept the hot anions from pairing. So fast a quench leaves more disorder than a real glass has, and the composition may really crystallise or unmix.", "cell": "Number 5 of 5. One cell's values scatter about the glass's.", "atoms_in_the_cell": {"Al": 10, "O": 65, "Ti": 25}, "structure": {"method": "A learned potential's quench, last relaxed in r²SCAN+rVV10 by our DFT code.", "cubic_cell_side_angstrom": 10.39, "positions_angstrom": {"Al": [[5.38, 3.64, 7.82], [6.03, 0.9, 8.42], [1.43, 9.81, 2.92], [1.27, 4.63, 6.07], [6.85, 7.26, 3.73], [6.63, 3.65, 10.37], [6.84, 1.26, 4.96], [5.61, 9.67, 3.68], [10.32, 3.56, 9.55], [10.18, 6.18, 10.04]], "O": [[1.49, 6.65, 10.06], [8.98, 9.15, 5.35], [0.4, 8.4, 7.34], [9.47, 7.07, 1.05], [5.33, 4.21, 6.14], [7.95, 2.59, 0.53], [9.73, 4.63, 0.48], [5.44, 3.09, 1.19], [2.23, 9.35, 9.33], [1.92, 0.29, 1.44], [8.57, 4.05, 3.34], [6.02, 8.3, 2.55], [5.59, 9.87, 7.32], [8.13, 6.88, 6.53], [2.9, 9.37, 3.85], [7.71, 9.85, 0.69], [6.09, 2.58, 9.04], [3.04, 5.58, 1.83], [2.09, 0.79, 7.55], [0.81, 7.64, 4.68], [0.28, 5.13, 8.6], [8.81, 6.68, 9.01], [9.28, 1.26, 2.33], [8.69, 1.69, 4.9], [6.52, 7.81, 10.24], [6.28, 8.38, 5.0], [1.75, 3.58, 9.83], [3.01, 2.62, 2.15], [10.21, 5.67, 6.17], [7.99, 4.17, 6.23], [2.32, 5.84, 7.09], [5.15, 0.46, 4.93], [7.11, 5.13, 1.06], [0.62, 5.6, 2.83], [1.53, 3.2, 7.17], [0.48, 3.21, 5.02], [3.99, 6.93, 4.71], [2.4, 4.85, 4.73], [4.01, 8.56, 0.87], [0.75, 3.14, 2.28], [6.31, 2.65, 3.98], [7.28, 0.0, 3.74], [5.14, 0.37, 2.22], [7.85, 8.9, 8.1], [10.1, 9.23, 2.82], [3.86, 6.32, 9.71], [1.65, 8.01, 2.04], [2.85, 1.52, 5.31], [5.49, 7.11, 7.56], [6.34, 4.91, 8.92], [10.12, 0.82, 7.16], [3.75, 4.04, 8.41], [4.25, 4.05, 3.49], [6.89, 1.59, 6.71], [0.63, 0.67, 4.22], [0.05, 1.85, 10.21], [4.41, 1.75, 7.56], [7.95, 0.92, 8.88], [5.2, 10.37, 9.88], [6.24, 5.66, 4.15], [9.02, 3.41, 8.32], [3.16, 9.05, 6.48], [8.52, 6.8, 3.33], [3.07, 1.55, 10.04], [9.91, 9.57, 9.69]], "Ti": [[8.92, 5.35, 7.42], [5.59, 6.54, 9.24], [0.01, 7.26, 2.78], [4.86, 2.35, 2.58], [2.77, 2.42, 8.39], [2.26, 4.35, 2.91], [3.3, 10.1, 0.08], [2.79, 7.1, 0.91], [3.91, 0.33, 6.34], [7.13, 4.17, 4.68], [4.33, 5.15, 4.9], [6.56, 8.37, 6.83], [1.18, 1.62, 5.87], [8.63, 5.33, 1.83], [9.82, 2.64, 3.54], [5.94, 9.37, 0.92], [8.57, 1.82, 7.46], [2.65, 8.07, 5.06], [8.78, 1.09, 0.46], [1.71, 2.1, 0.91], [2.35, 5.36, 8.77], [0.69, 9.87, 8.31], [9.11, 10.33, 3.93], [8.37, 8.42, 9.68], [9.8, 7.69, 5.99]]}}, "density": {"method": "The volume that VASP's r²SCAN+rVV10 gave after the learned potential's quench.", "known_error": "It was 4% from the measured density (root mean square) in 45 oxide glasses and dense films.", "g_per_cm3": 3.71}, "thermal_conductivity": {"method": "Calculated by the harmonic theory of Allen and Feldman, in r²SCAN+rVV10 without spin, by our plane-wave PAW DFT code. That relaxed the cell's atoms again at its volume, to 0.003 eV/Å, and found its force constants by perturbation theory, at 500 eV and Γ. They were interpolated to 4×4×4 wavevectors, with the long-ranged forces of the Born charges. A mode's diffusivity sums its couplings to the others by the heat flux, and we gave that sum's delta function a Gaussian's standard deviation of 1.3 meV, which is four spacings of the lower half of the modes. The modes have Bose–Einstein statistics, and the structure is frozen at every temperature. Anharmonicity, the long free paths of sound waves, any electrons' heat and a film's interfaces are left out.", "known_error": "It usually reads low, and it failed its check on films. For about 55 bulk oxide glasses at room temperature, it gave a median 0.8 of the measured value, and 0.65 to 1.1 for eight in ten. About a quarter of those were measured as diffusivities, which we multiplied by our own heat capacities. For 19 oxide and nitride films the median was 0.8 too, but that range was 0.5 to 1.6, and it predicted the changes between one laboratory's films no better than assuming none. In–Zn and In–Ga–Zn oxides read 0.45 to 0.75, and no oxide of Hf or Zr could be checked. Other temperatures are nearly unchecked, and the cold values can be much lower still, as Si₃N₄'s was at 100 K.", "at_300_k_w_per_m_k": 1.28, "along_x_y_and_z_at_300_k_w_per_m_k": [1.32, 1.27, 1.25], "by_temperature_w_per_m_k": {"100 K": 0.543, "150 K": 0.818, "200 K": 1.02, "250 K": 1.17, "300 K": 1.28, "400 K": 1.42, "500 K": 1.5, "600 K": 1.55}}, "dielectric_response": {"method": "Perturbation theory in r²SCAN+rVV10 by our DFT code, on a shifted 2×2×2 mesh, with the ions' part from the harmonic modes at Γ. One soft mode can dominate that part in a cell.", "known_error": "These weren't themselves checked against measurements. In 356 oxide cells both constants were a median 2% above those of a method in VASP, whose static constant erred by about 25% against measured oxides. That one was 1.6 to 1.8 times too high for five of nine films with much La or Zr, and only 0.4 to 0.6 of the four highest measured constants, those of Nb₂O₅, SrTa₂O₆, LaLuO₃ and a bismuth borate.", "electronic_dielectric_constant": 4.71, "static_dielectric_constant": 23.8, "mean_born_charges_e": {"Al": 3.31, "O": -2.39, "Ti": 4.9}}, "notes_on_the_results": {"remarks": ["One melt gave no relaxation. The relaxation stalled."]}, "run_times": ["r²SCAN+rVV10 relaxation, perturbation theory with a field and Allen–Feldman sums in our DFT code (100 atoms): 439 s on 16 vCPUs (AMD EPYC)."]}